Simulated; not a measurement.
{"series": "Capture at the levels of B_Si–N_O in α-quartz SiO₂", "what_changes": "the charge", "about": "These values are gathered from the members' own records, and the series may have further members that aren't given here. A pair of members is compared in the methods that have both. The methods disagree on it if two put it in opposite orders, each by more than any stated margin, and it's otherwise too close to tell if one is within that margin. Signs are counted likewise. A percentage is null where the mean size is within the margin. Agreement between methods doesn't show that they're right.", "quantities": [{"quantity": "the level above the valence band, in eV", "methods_and_checks": ["DFT, in supercells of 120 to 224 sites, with the screened hybrid HSE06, r²SCAN with 1/ε∞ of exact exchange (DD-r²SCAN), the middle-range hybrid HISS and plain r²SCAN. Each has its own band edges and its own curves, along the line between the two charges' minima. A small v is a vacancy. HSE06's levels passed their lab check, missing 55 measured ones, mostly in Si, Ge and GaN, by 0.13 eV on average (10% of the gap), while HISS's and r²SCAN's failed it. HSE06's differences within a host missed by 0.14 eV, nearly their own mean size, its only three in oxides were about 0.4 eV too shallow, and no gate oxide or silicon nitride was checked."], "members": [{"member": "(+3/+2)", "note": "Its own record has further notes. In B_Si–N_O(+3), B has left its site. Its +2 is a form that was reached from a neighbouring charge, 0.32 eV (4% of the gap) under the search's, and other members may have such a form uncounted. It's outside the gap in HSE06 and r²SCAN. The search for starts, in HSE06 or r²SCAN, met a state well under its own lowest B_Si–N_O(+3), at this charge or another, in which the host had rearranged further or another defect had formed. That state wasn't taken as a start. The search for starts, in HSE06 or r²SCAN, met a state well under its own lowest B_Si–N_O(+2), at this charge or another, in which the host had rearranged further or another defect had formed. That state wasn't taken as a start.", "HSE06": -0.16, "DD-r²SCAN": 1.53, "HISS": 0.46, "r²SCAN": -0.92}, {"member": "(+1/0)", "note": "Its own record has further notes. In B_Si–N_O(+1), N has left its site.", "HSE06": 2.47, "DD-r²SCAN": 3.71, "HISS": 2.98, "r²SCAN": 1.45}, {"member": "(0/-1)", "note": "Its own record has further notes.", "HSE06": 3.4, "DD-r²SCAN": 5.24, "HISS": 4.12, "r²SCAN": 2.55}], "agreement": {"margin": 0.03, "all methods": {"on_each_pair's_order": {"disagree": 0}}, "DD-r²SCAN against HSE06": {"on_each_pair's_order": {"disagree": 0}, "mean_difference": 1.59, "mean_absolute_difference_as_percent_of_the_mean_size": 79.1, "mean_absolute_difference_in_changes_between_members_as_percent_of_their_mean_size": 16.9}, "HISS against HSE06": {"on_each_pair's_order": {"disagree": 0}, "mean_difference": 0.617, "mean_absolute_difference_as_percent_of_the_mean_size": 30.7, "mean_absolute_difference_in_changes_between_members_as_percent_of_their_mean_size": 5.9}, "r²SCAN against HSE06": {"on_each_member's_sign": {"disagree": 0}, "on_each_pair's_order": {"disagree": 0}, "mean_difference": -0.877, "mean_absolute_difference_as_percent_of_the_mean_size": 43.6, "mean_absolute_difference_in_changes_between_members_as_percent_of_their_mean_size": 7.3}}}, {"quantity": "the mean of the two charges' relaxation energies, in eV", "methods_and_checks": ["DFT, in supercells of 120 to 224 sites, with the screened hybrid HSE06, r²SCAN with 1/ε∞ of exact exchange (DD-r²SCAN), the middle-range hybrid HISS and plain r²SCAN. Each has its own band edges and its own curves, along the line between the two charges' minima. A small v is a vacancy. These missed their lab check: 20 in HSE06, mostly in GaN, were too large by 0.17 eV on average (53% of their mean), as an offset and not a factor, though changes within a host were good to 28%."], "members": [{"member": "(+3/+2)", "note": "Its own record has further notes. In B_Si–N_O(+3), B has left its site. Its +2 is a form that was reached from a neighbouring charge, 0.32 eV (4% of the gap) under the search's, and other members may have such a form uncounted. HSE06's, HISS's and r²SCAN's rest on an extended curve.", "HSE06": 2.84, "DD-r²SCAN": 3.1, "HISS": 3.08}, {"member": "(+1/0)", "note": "Its own record has further notes. In B_Si–N_O(+1), N has left its site. HSE06's and r²SCAN's rest on an extended curve.", "HSE06": 4.0, "DD-r²SCAN": 4.49, "HISS": 4.44}, {"member": "(0/-1)", "note": "Its own record has further notes.", "HSE06": 1.51, "DD-r²SCAN": 1.68, "HISS": 1.65}]}, {"quantity": "the classical barrier to capturing an electron, in eV, where the level is in the gap and the curves give one under 2.5", "methods_and_checks": ["DFT, in supercells of 120 to 224 sites, with the screened hybrid HSE06, r²SCAN with 1/ε∞ of exact exchange (DD-r²SCAN), the middle-range hybrid HISS and plain r²SCAN. Each has its own band edges and its own curves, along the line between the two charges' minima. A small v is a vacancy. These missed their lab check: half of 16 in HSE06 were 0.12 to 2.3 eV where the measured activation energy is under 0.09, so a high one doesn't show that the real capture is slow."], "members": [{"member": "(+3/+2)", "note": "Its own record has further notes. In B_Si–N_O(+3), B has left its site. Its +2 is a form that was reached from a neighbouring charge, 0.32 eV (4% of the gap) under the search's, and other members may have such a form uncounted."}, {"member": "(+1/0)", "note": "Its own record has further notes. In B_Si–N_O(+1), N has left its site. HSE06's and r²SCAN's rest on an extended curve. In HISS the carrier moves to other atoms on the way to the conduction band, and the curves follow it.", "HSE06": 0.06, "r²SCAN": 0.04}, {"member": "(0/-1)", "note": "Its own record has further notes. HSE06's, DD-r²SCAN's, HISS's and r²SCAN's rest on an extended curve."}]}, {"quantity": "the classical barrier to capturing a hole, in eV, where the level is in the gap and the curves give one under 2.5", "methods_and_checks": ["DFT, in supercells of 120 to 224 sites, with the screened hybrid HSE06, r²SCAN with 1/ε∞ of exact exchange (DD-r²SCAN), the middle-range hybrid HISS and plain r²SCAN. Each has its own band edges and its own curves, along the line between the two charges' minima. A small v is a vacancy. These missed their lab check: half of 16 in HSE06 were 0.12 to 2.3 eV where the measured activation energy is under 0.09, so a high one doesn't show that the real capture is slow."], "members": [{"member": "(+3/+2)", "note": "Its own record has further notes. In B_Si–N_O(+3), B has left its site. Its +2 is a form that was reached from a neighbouring charge, 0.32 eV (4% of the gap) under the search's, and other members may have such a form uncounted."}, {"member": "(+1/0)", "note": "Its own record has further notes. In B_Si–N_O(+1), N has left its site. HSE06's is 0.1 to 0.3, by where the extension begins. DD-r²SCAN's and r²SCAN's rest on an extended curve.", "DD-r²SCAN": 0.09}, {"member": "(0/-1)", "note": "Its own record has further notes. HISS's and r²SCAN's rest on an extended curve."}]}]}